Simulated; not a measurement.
{"formula": "RbTlV2Cl8", "space_group": "R-3", "property": "magnetic ground state among collinear orders", "method": {"name": "r²SCAN+U+rVV10 (U = 1 eV on V)", "program": "dft", "known_error": "On oxides and halides with a U in our tests, it told rightly whether a magnet has a net moment or is an antiferromagnet in 158 of 184, missed measured ordered moments by 0.3 μB on average, and gave an order to 10 of 11 that really have none. Its competing phases and elements may have used any of our builds. Put on one zero, their energies agreed within 0.13 meV per atom in nine of ten, but about one magnetic run in fifty ended in another state."}, "notes": ["The moments are spins alone, and a site's is that within a sphere whose radius is about 0.4 of its atom's shortest bond.", "The values with spin–orbit coupling rest on a further run, with no atom moved and the spins started along c. All the others leave it out.", "In our tests on five chlorides and bromides, the gap in r²SCAN with a U was up to 1.5 eV too narrow."], "caution": "Some of these results are doubtful; see the notes after them.", "structure": {"cell": {"a": 6.782, "c": 26.774}, "sites": [["Rb", "3a", 0, 0, 0], ["Tl", "3b", 0, 0, 0.5], ["V", "6c", 0, 0, 0.2582], ["Cl", "6c", 0, 0, 0.3415], ["Cl", "18f", -0.0075, 0.398, 0.4359]], "relaxed_in": "r²SCAN+U+rVV10 (U = 1 eV on V)", "starting_structure": "a calculated one from the Alexandria database"}, "values": {"magnetic_order": "ferromagnetic", "kind_of_order_is_decided_in_this_method": false, "net_moment_μB_per_formula_unit": 4.0, "magnetisation_T": 0.13, "site_moments_μB": {"V": 1.66}, "with_spin_orbit": {"sizes_of_spin_moments_μB": {"V": 1.66}, "net_spin_moment_μB_per_formula_unit": 4.0}, "without_it_on_the_same_k_points": {"sizes_of_spin_moments_μB": {"V": 1.66}, "net_spin_moment_μB_per_formula_unit": 4.0}}, "ground_state": {"method": "r²SCAN+U+rVV10", "program": "dft", "energy_above_hull_meV_per_atom": 100}, "notes_on_the_results": {"notes": ["The lowest orders that were compared lie within 1 meV per magnetic atom of each other, so in this method the crystal would order only below about 10 K, if at all, unless other pairs of spins couple more strongly.", "The magnetic order is undecided, since the lowest states are too close to rank with confidence. One of them has opposed spins and no net moment, and the values are for another.", "This is the lowest state found from nine collinear starts. The gap depends on the order: in r²SCAN+U+rVV10 and on the same k-points, another state, with opposed spins and no net moment, has a gap that is 0.14 eV wider.", "The electrons with a U may settle in several states, and this is the lowest that a search found in this cell."]}}